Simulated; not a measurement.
{"formula": "Cu3Zn", "space_group": "I4/mmm", "property": "electric field gradients and quadrupole couplings", "method": {"name": "r²SCAN", "program": "dft", "known_error": "In our tests on 74 crystals, 83 quadrupole couplings of various elements lay typically 10% from the measured ones, and within 25% four times in five, though small ones can be far off."}, "notes": ["The gradients are for atoms at rest. Vzz is the tensor's principal value of largest size. A coupling is the size of eQVzz/h, for the isotope's tabulated quadrupole moment Q (Stone, IAEA, INDC(NDS)-0833, 2021). A site's number counts its element's sites in the structure's order."], "caution": "Some of these results are doubtful; see the notes after them.", "values": {"sites": {"Cu1": {"Vzz_1e21_V_per_m2": -1.72, "asymmetry": 0.0, "Vzz_axis": "along c", "isotope": "63Cu", "quadrupole_coupling_size_MHz": 9.12, "highest_NQR_line_MHz": 4.56}, "Cu2": {"Vzz_1e21_V_per_m2": 0.94, "asymmetry": 0.0, "Vzz_axis": "along c", "isotope": "63Cu", "quadrupole_coupling_size_MHz": 5.0, "highest_NQR_line_MHz": 2.5}, "Zn": {"Vzz_1e21_V_per_m2": -0.2, "asymmetry": 0.0, "isotope": "67Zn", "quadrupole_coupling_size_MHz": 0.604, "highest_NQR_line_MHz": 0.181}}}, "structure": {"cell": {"a": 3.634, "c": 7.218}, "sites": [["Cu", "2a", 0, 0, 0], ["Cu", "4d", 0, 0.5, 0.25], ["Zn", "2b", 0, 0, 0.5]], "relaxed_in": "r²SCAN", "starting_structure": "a calculated one from the Alexandria database"}, "ground_state": {"method": "r²SCAN", "program": "dft", "energy_above_hull_meV_per_atom": 0, "magnetic_order": "none"}, "notes_on_the_results": {"notes": ["By Löwdin's projections, Cu1's d orbitals hold 9.82 electrons, and dxy + dx²−y² − (dxz + dyz)/2 − dz² is −0.01, with z along the axis of Vzz; Cu2's d orbitals hold 9.81 electrons, and dxy + dx²−y² − (dxz + dyz)/2 − dz² is 0.00, with z along the axis of Vzz. These counts move charge from anions to cations, so they compare only between sites with like neighbours, and to about 0.03 electron. A positive imbalance makes Vzz more positive, but uneven p orbitals, which aren't counted, often outweigh it.", "At Zn, a coarser mesh of k-points may change the gradient by up to a quarter, or by 0.04 × 10²¹ V/m² where it is small."]}, "run_times": {"this_property": ["r²SCAN single point with electric field gradients (4 atoms, 21,296 k-points): 31 s on 16 vCPUs (Intel Xeon).", "r²SCAN single point with electric field gradients (4 atoms, 8,192 k-points): 38 s on 4 vCPUs (Intel Xeon).", "r²SCAN single point (4 atoms, 4,500 k-points): 29 s on 4 vCPUs (Intel Xeon).", "Together these used 13 vCPU-minutes."]}}